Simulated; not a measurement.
{"material": "amorphous Ho₀.₉Ga₀.₁O₁.₅ on 3C-SiC", "family": "amorphous insulators on silicon, germanium and other cubic channels", "design": {"channel": "3C-SiC", "host": "Ho", "guest": "Ga", "share": 0.1, "nitrogen": 0}, "what": "one cell of amorphous Ho₀.₉Ga₀.₁O₁.₅", "formula": "Ga4Ho36O60", "method": "Quenched from the melt with the learned potential PET-MAD, which also gave the vibrations, and relaxed with its cell in r²SCAN (our DFT code). The gap with vibrations is from one snapshot, so its difference from the gap at rest is noisy. A gap is at Γ. It passes over one filled level for every 20 anions, and up to as many empty ones that are spread over fewer than ten atoms. The optical permittivity is from r²SCAN in VASP.", "check_against_measurements": {"summary": "This method failed its check, against internal photoemission from one group on 12 channels and photoemission from seven groups on silicon. Between channels, a change in the insulator's conduction edge over the channel's valence edge was 0.68 eV off (root mean square), where 0.5 was allowed and predicting no change gives 0.70. A change of insulator was 0.69 eV off for electrons, against 0.64, and 0.87 for holes, against 0.92. Without silica, both were about twice as far off as predicting no change. Against internal photoemission, the conduction edges of insulators other than silica lay 0.5 eV too low on silicon, on average, and 0.5 eV too high on germanium. Barriers for holes were 0.7 eV too high on average, and Al₂O₃'s and HfO₂'s on silicon 0.9 to 2.3 eV too high. Nine of the alloy channels weren't compared, SiGe among them. The channel's gap, which the barrier for electrons subtracts, is unchecked, as are the density, the permittivity and the bonds.", "properties": {}}, "known_limit": "Where our DFT code holds a lanthanide's 4f shell in the core, it uses pslibrary's PAW files with an added f projector. That projector was set by agreement with VASP, so a repeat in VASP isn't wholly independent.", "caveats": ["The learned potential treated Ho as Y. DFT has Ho with its 4f shell in the core, so the edges leave out any 4f levels.", "By our own rule, a cell is partly crystallised if its cations' strongest Bragg peak is over half a perfect crystal's. Glassy ones have 0.15 to 0.4 of it, and some lie between.", "The hybrid's gaps of these glasses can miss those of real films by about 2 eV either way. Silica's is 9.9 eV against a measured 8.9 (Afanas'ev and Stesmans, 2000)."], "quench_ps": 14.4, "partly_crystallised": false, "density_g_cm3": 8.057, "optical_permittivity_zz": 3.69, "gap_ev": {"r2scan": 3.888, "hse06": 4.892, "dielectric_dependent_pbe0": 5.818, "dielectric_dependent_pbe0_with_vibrations": 5.693}, "cations": {"Ga": {"anions_around": 4.0, "median_bond_angstrom": 1.847}, "Ho": {"anions_around": 6.0, "median_bond_angstrom": 2.262}}, "largest_force_left_ev_angstrom": 0.051, "structure_from_learned_potential": {"lattice_angstrom": [[11.496, 0.0, 0.0], [0.0, 11.496, 0.0], [0.0, 0.0, 11.496]], "sites_fractional": [["Ga", 0.61, 0.6906, 0.943], ["O", 0.4745, 0.4042, 0.9142], ["O", 0.5233, 0.91, 0.7215], ["Ho", 0.4145, 0.0624, 0.6562], ["Ho", 0.1909, 0.137, 0.0349], ["Ho", 0.2331, 0.4516, 0.2825], ["Ho", 0.9581, 0.0216, 0.4705], ["Ho", 0.512, 0.7411, 0.6184], ["O", 0.7303, 0.3769, 0.8058], ["O", 0.3276, 0.446, 0.4509], ["O", 0.09, 0.4221, 0.6389], ["Ho", 0.2404, 0.1411, 0.4072], ["O", 0.4215, 0.1779, 0.3546], ["Ho", 0.2694, 0.8871, 0.2549], ["O", 0.1238, 0.8806, 0.3944], ["Ho", 0.4655, 0.6482, 0.223], ["Ho", 0.4375, 0.1165, 0.1638], ["O", 0.2548, 0.9765, 0.7326], ["Ho", 0.1316, 0.6758, 0.0907], ["Ho", 0.9315, 0.4053, 0.74], ["O", 0.8997, 0.3244, 0.3081], ["O", 0.5397, 0.2775, 0.1099], ["Ho", 0.2315, 0.5461, 0.582], ["O", 0.8082, 0.0826, 0.5565], ["Ho", 0.9654, 0.9081, 0.1816], ["Ho", 0.0282, 0.7052, 0.4107], ["O", 0.5428, 0.3316, 0.6534], ["O", 0.6272, 0.5873, 0.5934], ["Ho", 0.4611, 0.3139, 0.481], ["Ho", 0.6769, 0.9575, 0.1246], ["Ga", 0.426, 0.383, 0.0722], ["O", 0.6415, 0.8427, 0.9694], ["Ho", 0.2159, 0.8669, 0.5755], ["O", 0.0806, 0.714, 0.6045], ["Ho", 0.1209, 0.3945, 0.9906], ["Ho", 0.599, 0.2141, 0.9191], ["O", 0.9438, 0.2228, 0.7637], ["Ho", 0.7029, 0.9654, 0.6629], ["O", 0.3316, 0.7892, 0.9034], ["O", 0.3563, 0.5023, 0.7234], ["Ho", 0.8894, 0.1345, 0.928], ["O", 0.1431, 0.8764, 0.1112], ["O", 0.3198, 0.0117, 0.0021], ["O", 0.9849, 0.7098, 0.217], ["O", 0.1362, 0.2863, 0.3224], ["Ho", 0.7384, 0.766, 0.3917], ["Ho", 0.5852, 0.4856, 0.7454], ["O", 0.8334, 0.833, 0.7379], ["O", 0.7655, 0.2442, 0.0282], ["O", 0.4666, 0.9148, 0.2355], ["O", 0.1923, 0.2608, 0.8583], ["O", 0.5758, 0.1102, 0.5634], ["Ho", 0.3688, 0.6085, 0.8899], ["O", 0.5569, 0.0594, 0.0193], ["O", 0.3321, 0.7168, 0.5728], ["Ho", 0.8508, 0.7935, 0.9196], ["Ho", 0.3516, 0.3136, 0.7705], ["O", 0.0417, 0.9556, 0.6407], ["O", 0.0316, 0.7627, 0.9374], ["O", 0.0951, 0.5244, 0.4069], ["O", 0.2743, 0.6893, 0.2329], ["O", 0.0223, 0.2294, 0.0783], ["O", 0.8933, 0.8304, 0.4927], ["O", 0.6331, 0.0958, 0.253], ["O", 0.0758, 0.1655, 0.5225], ["O", 0.0685, 0.0534, 0.9014], ["Ho", 0.7819, 0.44, 0.9846], ["O", 0.2494, 0.0769, 0.2254], ["Ho", 0.7003, 0.2788, 0.2259], ["Ga", 0.0073, 0.2242, 0.2378], ["O", 0.3135, 0.2184, 0.6], ["Ho", 0.4634, 0.9358, 0.9052], ["O", 0.7538, 0.6242, 0.931], ["Ho", 0.1748, 0.8924, 0.9064], ["O", 0.3452, 0.9798, 0.4789], ["O", 0.76, 0.4614, 0.1692], ["O", 0.856, 0.6049, 0.3992], ["Ho", 0.1105, 0.1326, 0.7215], ["O", 0.9543, 0.4496, 0.9228], ["O", 0.6199, 0.864, 0.5049], ["Ho", 0.0171, 0.3494, 0.4775], ["O", 0.8544, 0.961, 0.0302], ["O", 0.7868, 0.8722, 0.2517], ["O", 0.6304, 0.339, 0.3958], ["O", 0.4473, 0.1508, 0.8199], ["Ho", 0.7213, 0.2344, 0.6366], ["O", 0.4074, 0.4739, 0.2007], ["O", 0.7201, 0.1111, 0.7993], ["Ga", 0.9594, 0.8171, 0.6424], ["O", 0.8376, 0.3812, 0.5675], ["O", 0.5368, 0.6671, 0.8005], ["Ho", 0.7083, 0.4967, 0.4528], ["O", 0.5008, 0.6339, 0.0405], ["O", 0.0874, 0.4909, 0.1555], ["O", 0.2137, 0.5524, 0.9674], ["Ho", 0.5373, 0.0151, 0.4009], ["O", 0.6063, 0.6373, 0.3469], ["O", 0.9737, 0.0731, 0.2812], ["Ho", 0.9212, 0.5151, 0.2424], ["O", 0.2869, 0.2992, 0.0848]]}, "structure_after_r2scan": {"lattice_angstrom": [[11.34, 0.067, -0.092], [0.067, 11.528, -0.018], [-0.092, -0.018, 11.314]], "sites_fractional": [["Ga", 0.6127, 0.6896, 0.9465], ["O", 0.4731, 0.4016, 0.9133], ["O", 0.5242, 0.9101, 0.7223], ["Ho", 0.4139, 0.0624, 0.657], ["Ho", 0.1898, 0.1381, 0.0301], ["Ho", 0.2325, 0.4476, 0.284], ["Ho", 0.9554, 0.0211, 0.4688], ["Ho", 0.5161, 0.7416, 0.618], ["O", 0.7311, 0.38, 0.804], ["O", 0.3279, 0.445, 0.4542], ["O", 0.0941, 0.4227, 0.642], ["Ho", 0.2386, 0.1387, 0.4071], ["O", 0.42, 0.1756, 0.3552], ["Ho", 0.2713, 0.8893, 0.2532], ["O", 0.1211, 0.8807, 0.3893], ["Ho", 0.4642, 0.643, 0.2218], ["Ho", 0.4353, 0.1178, 0.1633], ["O", 0.2567, 0.9752, 0.7329], ["Ho", 0.133, 0.6749, 0.0904], ["Ho", 0.933, 0.4054, 0.74], ["O", 0.9003, 0.3272, 0.3079], ["O", 0.5399, 0.276, 0.1114], ["Ho", 0.2313, 0.549, 0.5811], ["O", 0.8077, 0.0831, 0.557], ["Ho", 0.9685, 0.9086, 0.1846], ["Ho", 0.0281, 0.7059, 0.409], ["O", 0.541, 0.327, 0.6556], ["O", 0.6275, 0.5838, 0.5942], ["Ho", 0.4617, 0.3112, 0.4805], ["Ho", 0.6799, 0.9628, 0.1244], ["Ga", 0.4251, 0.3825, 0.0722], ["O", 0.6365, 0.8422, 0.9754], ["Ho", 0.2179, 0.8672, 0.574], ["O", 0.0847, 0.7153, 0.6043], ["Ho", 0.1228, 0.3939, 0.9923], ["Ho", 0.5953, 0.2152, 0.9203], ["O", 0.9399, 0.2239, 0.7599], ["Ho", 0.7016, 0.9688, 0.6631], ["O", 0.3319, 0.7868, 0.9051], ["O", 0.3586, 0.5023, 0.7222], ["Ho", 0.8876, 0.1362, 0.9268], ["O", 0.1426, 0.8734, 0.1088], ["O", 0.3171, 0.0077, 0.0024], ["O", 0.9856, 0.7091, 0.2147], ["O", 0.1376, 0.2867, 0.3236], ["Ho", 0.7376, 0.7663, 0.3902], ["Ho", 0.5796, 0.4834, 0.7438], ["O", 0.8337, 0.835, 0.7388], ["O", 0.7653, 0.246, 0.0294], ["O", 0.4672, 0.9236, 0.2344], ["O", 0.1896, 0.2593, 0.8576], ["O", 0.5762, 0.1093, 0.5664], ["Ho", 0.3696, 0.6082, 0.8887], ["O", 0.5551, 0.0612, 0.0172], ["O", 0.3343, 0.7174, 0.5733], ["Ho", 0.852, 0.7948, 0.9215], ["Ho", 0.3463, 0.3139, 0.7661], ["O", 0.0426, 0.9556, 0.6389], ["O", 0.0338, 0.76, 0.9327], ["O", 0.0947, 0.5242, 0.407], ["O", 0.2763, 0.6933, 0.2319], ["O", 0.0218, 0.2304, 0.0756], ["O", 0.8939, 0.8311, 0.4908], ["O", 0.6354, 0.0983, 0.2551], ["O", 0.0723, 0.1643, 0.5215], ["O", 0.0667, 0.053, 0.8984], ["Ho", 0.781, 0.4399, 0.9845], ["O", 0.2445, 0.0774, 0.2226], ["Ho", 0.702, 0.2797, 0.2271], ["Ga", 0.0072, 0.2249, 0.2365], ["O", 0.3111, 0.2164, 0.597], ["Ho", 0.4624, 0.9327, 0.9065], ["O", 0.761, 0.6273, 0.9396], ["Ho", 0.1744, 0.8916, 0.907], ["O", 0.3444, 0.9786, 0.4765], ["O", 0.7564, 0.4622, 0.1714], ["O", 0.8562, 0.6073, 0.3994], ["Ho", 0.1088, 0.1308, 0.7205], ["O", 0.9537, 0.4478, 0.925], ["O", 0.6216, 0.8647, 0.5057], ["Ho", 0.019, 0.349, 0.4789], ["O", 0.8562, 0.962, 0.0302], ["O", 0.7891, 0.8716, 0.2519], ["O", 0.6291, 0.3406, 0.396], ["O", 0.4413, 0.1538, 0.8198], ["Ho", 0.7247, 0.2355, 0.6394], ["O", 0.4062, 0.472, 0.2034], ["O", 0.7208, 0.1133, 0.8013], ["Ga", 0.961, 0.8178, 0.6432], ["O", 0.8399, 0.3812, 0.5656], ["O", 0.5392, 0.6668, 0.8003], ["Ho", 0.7081, 0.4982, 0.4506], ["O", 0.5028, 0.6261, 0.0395], ["O", 0.0876, 0.4915, 0.1557], ["O", 0.2195, 0.5478, 0.9714], ["Ho", 0.5384, 0.016, 0.4003], ["O", 0.6048, 0.6389, 0.3494], ["O", 0.9717, 0.0753, 0.28], ["Ho", 0.921, 0.5169, 0.2425], ["O", 0.2872, 0.296, 0.0876]]}, "run_times": ["r²SCAN and HSE06 on the channel's crystal in our DFT code (8 atoms): 9 s on 16 vCPUs (AMD EPYC).", "melt, quench and vibrations of the glass with PET-MAD, 6 runs (100 atoms): 1,534 to 1,810 s each on 4 vCPUs (AMD EPYC).", "r²SCAN relaxation of the glass in our DFT code, 6 runs (100 atoms): 187 to 495 s each on 16 vCPUs (AMD EPYC, Intel Xeon).", "levels of the glass in our DFT code, once with HSE06 and twice with dielectric-dependent PBE0, 6 runs (100 atoms): 275 to 605 s each on 16 vCPUs (AMD EPYC, Intel Xeon).", "melt and quench of the insulator on the channel with PET-MAD, 10 runs (225 atoms): 624 to 1,471 s each on 16 vCPUs (AMD EPYC, Intel Xeon).", "r²SCAN relaxation of the stack in our DFT code, 10 runs (225 atoms): 90 to 294 s each on 16 vCPUs (AMD EPYC, Intel Xeon)."]}